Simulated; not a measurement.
{"formula": "BaAgP3O9", "space_group": "P2_12_12_1", "property": "second-order optical susceptibility", "method": {"name": "r²SCAN perturbation theory to third order, for the electrons at low frequency with the ions held", "program": "The DFT code, with our own scripts for the figures over directions", "known_error": "In our tests on 17 crystals with gaps over 1.5 eV in r²SCAN, a main entry was typically 15% from the one measured with infrared light and at worst 3 times it, in NaNO₂, and small entries were far rougher."}, "notes": ["The response has local fields but no excitons, and keeps r²SCAN's own gap, which is about 3.7 eV on its k-mesh, though a mesh can miss the band edges.", "d is half of χ⁽²⁾, in Voigt's notation with x, y and z along a, b and c. Symmetry, and Kleinman's at low frequency, gives the entries that aren't listed, and all change sign in the inverted crystal.", "A powder's d is Kurtz and Perry's root mean square over orientations, which ignores phase matching. The largest d is a size, without its sign.", "Miller's ratio is the powder's d over the cube of the mean linear susceptibility.", "The remaining notes are on the crystal's structure and ground state.", "r²SCAN puts Cu's and Ag's filled d levels too high, so such a compound's gap is typically 0.8 to 1.5 eV too narrow, and can close."], "structure": {"cell": {"a": 5.91, "b": 11.113, "c": 12.358}, "sites": [["Ag", "4a", 0.1029, 0.0166, 0.3665], ["Ba", "4a", 0.0958, 0.3904, 0.4187], ["P", "4a", 0.0896, 0.2956, 0.6854], ["P", "4a", 0.1055, 0.6537, 0.6432], ["P", "4a", 0.1113, 0.9138, 0.6317], ["O", "4a", -0.0075, 0.0627, 0.9308], ["O", "4a", 0.0139, 1.001, 0.5526], ["O", "4a", 0.0837, 0.1797, 0.763], ["O", "4a", 0.0766, 0.4021, 0.7732], ["O", "4a", 0.1062, 0.7815, 0.5806], ["O", "4a", 0.1154, 0.7979, 0.886], ["O", "4a", 0.1633, 0.0587, 0.1796], ["O", "4a", 0.1733, 0.3673, 0.1978], ["O", "4a", 0.1886, 0.6994, 0.1287]], "relaxed_in": "r²SCAN", "starting_structure": "a measured one from the Crystallography Open Database"}, "values": {"powder_d_pm_per_V": 0.1, "largest_d_with_pump_and_harmonic_polarised_alike_pm_per_V": 0.13, "light_polarised_for_that_d": "at θ = 55° from z and φ = 45° from x", "d_pm_per_V": {"d14": 0.11}, "refractive_indices_for_light_polarised": {"along a": 1.632, "along b": 1.633, "along c": 1.639}, "miller_ratio_pm_per_V": 0.02}, "ground_state": {"method": "r²SCAN", "program": "dft", "energy_above_hull_meV_per_atom": 0, "magnetic_order": "none"}, "run_times": {"this_property": ["r²SCAN DFPT Raman tensors and χ⁽²⁾ with their ground state (56 atoms, 4 k-points, 24-point k-mesh for the density and further k-points of its own for the field's response): 6.4 min on 16 vCPUs (Intel Xeon)."]}}